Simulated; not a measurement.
{"formula": "LaYIrGe2", "space_group": "C2/m", "property": "relaxed structure and formation energy", "method": {"name": "r²SCAN", "program": "dft", "known_error": "On alloys and other crystals with few anions or none in our tests, it missed measured formation enthalpies by 0.05 eV per atom and volumes by 1.5% on average. Its competing phases and elements may have used any of our builds. Put on one zero, their energies agreed within 0.13 meV per atom in nine of ten, but about one magnetic run in fifty ended in another state."}, "notes": ["A learned potential took the relaxation's first steps, and DFT finished it. No distortion of lower symmetry was looked for, except any that an order of spins or orbitals brings, so the crystal may be unstable against one.", "The values with spin–orbit coupling rest on a further run, with no atom moved. All the others leave it out.", "The hull is built from a list of measured and predicted phases of these elements, in the same method. Most of those were relaxed by a learned potential and then loosely by DFT, which in a few left the potential's cell as it was.", "In our tests the cohesive energies of 22 transition metals missed by 0.4 eV per atom on average, and a compound carries its elements' errors in proportion.", "The states at the Fermi level are averaged over about 0.1 eV.", "A label such as Ge1 counts that element's sites, in the structure's order.", "The formation energy is relative to double hcp La, hcp Y (ferromagnetic in r²SCAN, unlike the real metal; the moments lower that metal by about 40 meV per Y atom), fcc Ir and diamond Ge.", "Our list of phases has no other structure of this formula, so none was compared."], "structure": {"cell": {"a": 10.981, "b": 4.239, "c": 11.094, "beta": 116.69}, "sites": [["La", "4i", 0.2062, 0, 0.1494], ["Y", "4i", 0.4105, 0, 0.6087], ["Ir", "4i", 0.0552, 0, 0.8018], ["Ge", "4i", 0.1165, 0, 0.6076], ["Ge", "4i", 0.4574, 0, 0.0875]], "relaxed_in": "r²SCAN", "before_relaxation": {"source": "a calculated one from the Open Quantum Materials Database", "space_group": "C2/m", "cell": {"a": 10.975, "b": 4.273, "c": 11.128, "beta": 117.22}, "sites": [["La", "4i", 0.2064, 0, 0.1504], ["Y", "4i", 0.4085, 0, 0.6073], ["Ir", "4i", 0.0551, 0, 0.8028], ["Ge", "4i", 0.1184, 0, 0.6088], ["Ge", "4i", 0.4562, 0, 0.0863]]}}, "values": {"formation_energy_eV_per_atom": -0.969, "energy_above_hull_meV_per_atom": 21, "cohesive_energy_eV_per_atom": 5.56, "band_gap_eV": 0.0, "states_at_fermi_level_per_eV_per_atom": 0.51, "unenhanced_sommerfeld_coefficient_mJ_per_K2_per_mol_of_atoms": 1.2, "density_g_per_cm3": 8.14, "volume_Å3_per_atom": 23.07, "magnetic_order": "none", "formation_energy_with_spin_orbit_eV_per_atom": -0.967, "band_gap_with_spin_orbit_eV": 0.0, "states_at_fermi_level_with_spin_orbit_per_eV_per_atom": 0.5, "dimensions_of_bonding": 3, "is_polar": false, "nearest_neighbours_Å": {"Ir–Ge": 2.48, "Y–Ir": 2.92, "La–Ge": 3.13}, "neighbours": {"La": "7 Ge at 3.13 to 3.29 Å, 4 Ir (1 at 3.15, 2 at 3.22 and 1 at 3.45 Å) and 1 Y at 3.84 Å", "Y": "2 Ir at 2.92 Å, 6 Ge at 3.01 to 3.22 Å, 1 Y at 3.73 Å and 1 La at 3.84 Å", "Ir": "3 Ge (2 at 2.48 and 1 at 2.53 Å), 2 Y at 2.92 Å and 4 La (1 at 3.15, 2 at 3.22 and 1 at 3.45 Å)", "Ge1": "1 Ir at 2.53 Å, 1 Ge at 2.60 Å (Ir–Ge–Ge 105°), 5 Y (2 at 3.10, 2 at 3.11 and 1 at 3.22 Å) and 2 La at 3.29 Å", "Ge2": "2 Ir at 2.48 Å, 1 Ge at 2.51 Å, 1 Y at 3.01 Å and 5 La (1 at 3.13, 2 at 3.22 and 2 at 3.28 Å)"}, "lowest_mixture_of_other_formulas": [{"formula": "YIrGe", "space_group": "Pnma", "share_of_atoms": 0.487, "formation_energy_eV_per_atom": -1.017, "structure_is_from": "the Materials Project"}, {"formula": "La2IrGe3", "space_group": "P6/mmm", "share_of_atoms": 0.225, "formation_energy_eV_per_atom": -0.936, "structure_is_by_analogy": true}, {"formula": "La4Ge3", "space_group": "I-43d", "share_of_atoms": 0.175, "formation_energy_eV_per_atom": -0.974, "structure_is_by_analogy": true}, {"formula": "La2Y3Ge4", "space_group": "P2_1/c", "share_of_atoms": 0.113, "formation_energy_eV_per_atom": -1.013, "structure_is_from": "Alexandria"}], "energy_above_that_mixture_meV_per_atom": 21}, "notes_on_the_results": {"notes": ["No lower state came from starting with parallel or opposed spins."]}, "run_times": {"relaxation_and_ground_state": ["The learned potential PET-MAD, first guess at the structure, which DFT may not use (10 atoms): 12 s on 4 vCPUs (Intel Xeon).", "r²SCAN single point, 4 runs (10 atoms): from 14 s (196 k-points, light settings) to 19 s (162 k-points, light settings) on 4 vCPUs, summing to 67 s.", "r²SCAN single point, 9 runs: from 12 s to 40 s (both of those: 10 atoms, 180 k-points, spin-polarised, light settings) on 16 vCPUs, summing to 3.5 min.", "r²SCAN relaxation (10 atoms, 200 k-points, 8 steps): 24 s on 16 vCPUs (AMD EPYC).", "r²SCAN single point with band energies (10 atoms, 240 k-points, bands at 283 k-points): 21 s on 16 vCPUs (AMD EPYC).", "r²SCAN single point with density of states (10 atoms, 100 k-points, 800-point k-mesh for the density of states): 15 s on 16 vCPUs (AMD EPYC).", "r²SCAN+SOC single point with density of states (10 atoms, 100 k-points, 800-point k-mesh for the density of states): 58 s on 16 vCPUs (AMD EPYC).", "Together these used 93 vCPU-minutes."]}}